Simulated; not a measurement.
{"formula": "NaEuP3O9", "space_group": "P-1", "property": "relaxed structure and formation energy", "method": {"name": "r²SCAN", "program": "dft", "known_error": "On oxides and halides in our tests, it missed measured formation enthalpies by 0.07 eV per atom and volumes by 1% on average. Its competing phases and elements may have used any of our builds. Put on one zero, their energies agreed within 0.13 meV per atom in nine of ten, but about one magnetic run in fifty ended in another state."}, "notes": ["A learned potential took the relaxation's first steps, and DFT finished it. No distortion of lower symmetry was looked for, except any that an order of spins or orbitals brings, so the crystal may be unstable against one.", "The hull is built from a list of measured and predicted phases of these elements, in the same method. Most of those were relaxed by a learned potential and then loosely by DFT, which in a few left the potential's cell as it was.", "A label such as P1 counts that element's sites, in the structure's order.", "The formation energy is relative to bcc Na, distorted bcc Eu (antiferromagnetic in r²SCAN), black P (measured enthalpies usually start from red P or else from white P, which lies higher) and O₂ molecules.", "Our list of phases has no other structure of this formula, so none was compared.", "r²SCAN can make the volume of a compound of divalent Eu 5% too small.", "r²SCAN can choose the wrong magnetic order, or give one to a crystal that really has none."], "caution": "Some of these results are doubtful; see the notes after them.", "values": {"formation_energy_eV_per_atom": -2.599, "energy_above_hull_meV_per_atom": 15, "cohesive_energy_eV_per_atom": 5.38, "band_gap_eV": 0.75, "gap_is_direct": true, "least_direct_gap_eV": 0.75, "density_g_per_cm3": 3.72, "volume_Å3_per_atom": 13.13, "magnetic_order": "ferromagnetic", "kind_of_order_is_decided_in_this_method": false, "net_moment_μB_per_formula_unit": 7.0, "dimensions_of_bonding": 3, "is_polar": false, "nearest_neighbours_Å": {"P–O": 1.48, "Na–O": 2.26, "Eu–O": 2.46}, "neighbours": {"Na": "6 O at 2.26 to 2.74 Å [1 more O at 3.24 Å]", "Eu": "8 O at 2.46 to 2.76 Å [1 more O at 3.42 Å]", "P1, P2 and P3": "4 O at 1.48 to 1.62 Å", "O1, O4 and O9": "2 P at 1.58 to 1.62 Å (126 to 137° apart)", "O2": "1 P at 1.50 Å, 2 Na at 2.34 and 2.74 Å and 1 Eu at 2.63 Å", "O3, O5 and O6": "1 P at 1.48 to 1.49 Å, 1 Na at 2.26 to 2.39 Å and 1 Eu at 2.54 to 2.57 Å", "O7": "1 P at 1.50 Å, 1 Na at 2.54 Å and 2 Eu at 2.63 and 2.72 Å", "O8": "1 P at 1.49 Å and 2 Eu at 2.46 and 2.76 Å"}, "shortest_distances_of_other_pairs_Å": {"Na–Na": 3.31, "Na–Eu": 3.4}, "lowest_mixture_of_other_formulas": [{"formula": "Eu2P3O10", "space_group": "Cm", "share_of_atoms": 0.402, "formation_energy_eV_per_atom": -2.863, "structure_is_by_analogy": true}, {"formula": "NaEuP4O12", "space_group": "P2_1/c", "share_of_atoms": 0.321, "formation_energy_eV_per_atom": -2.549, "structure_is_from": "the Materials Project"}, {"formula": "NaPO3", "space_group": "P-1", "share_of_atoms": 0.268, "formation_energy_eV_per_atom": -2.407, "structure_is_from": "the Materials Project"}, {"formula": "P", "share_of_atoms": 0.009}], "energy_above_that_mixture_meV_per_atom": 15}, "structure": {"cell": {"a": 6.823, "b": 7.146, "c": 7.731, "alpha": 83.93, "beta": 80.53, "gamma": 83.03}, "sites": [["Na", "2i", 0.0349, 0.1289, 0.1556], ["Eu", "2i", 0.4891, 0.7691, 0.8589], ["P", "2i", 0.1039, 0.6182, 0.2237], ["P", "2i", 0.2986, 0.8354, 0.4447], ["P", "2i", 0.3333, 0.2888, 0.7708], ["O", "2i", 0.1306, 0.3548, 0.6985], ["O", "2i", 0.1474, 0.7645, 0.0731], ["O", "2i", 0.1623, 0.4146, 0.1998], ["O", "2i", 0.1908, 0.6675, 0.392], ["O", "2i", 0.247, 0.8432, 0.6383], ["O", "2i", 0.2706, 0.009, 0.3234], ["O", "2i", 0.3178, 0.1147, 0.8978], ["O", "2i", 0.4155, 0.444, 0.8419], ["O", "2i", 0.4672, 0.2445, 0.5863]], "relaxed_in": "r²SCAN", "before_relaxation": {"source": "a guess, made by putting other elements into another crystal's structure, and relaxing or resizing it with learned potentials", "space_group": "P-1", "cell": {"a": 6.84, "b": 7.197, "c": 7.785, "alpha": 83.8, "beta": 80.6, "gamma": 82.71}, "sites": [["Na", "2i", 0.0345, 0.1412, 0.1629], ["Eu", "2i", 0.4857, 0.768, 0.86], ["P", "2i", 0.1041, 0.6225, 0.2188], ["P", "2i", 0.3011, 0.8364, 0.4379], ["P", "2i", 0.3323, 0.2881, 0.7791], ["O", "2i", 0.1304, 0.3515, 0.7062], ["O", "2i", 0.1451, 0.7655, 0.0665], ["O", "2i", 0.1668, 0.4204, 0.1988], ["O", "2i", 0.1874, 0.6773, 0.3842], ["O", "2i", 0.2561, 0.8397, 0.6315], ["O", "2i", 0.2736, 0.013, 0.3204], ["O", "2i", 0.3217, 0.1157, 0.9041], ["O", "2i", 0.4071, 0.4458, 0.8515], ["O", "2i", 0.4675, 0.2472, 0.5983]]}}, "notes_on_the_results": {"notes": ["The lowest orders that were compared lie within 1 meV per magnetic atom of each other, so in this method the crystal would order only below about 10 K, if at all, unless other pairs of spins couple more strongly.", "Through its 6 O, Na shares a face with 1 Eu, edges with 1 Na and 2 Eu, and corners with 6 P. Through its 8 O, Eu shares a face with 1 Na, edges with 2 Na, 2 Eu and 1 P, and corners with 6 P. Through its 4 O, P1 shares corners with 3 Na, 2 Eu and 2 P (P–O–P 137°). Through its 4 O, P2 shares corners with 2 Na, 2 Eu and 2 P (P–O–P 126 to 137°). Through its 4 O, P3 shares an edge with 1 Eu, and corners with 1 Na, 2 Eu and 2 P (P–O–P 126 to 137°).", "Going by its formulas, the lowest mixture of competing phases holds more trivalent Eu than the crystal does. r²SCAN binds that ion too weakly, and so puts the crystal too low against that mixture.", "The magnetic order is undecided, since the lowest states are too close to rank with confidence.", "The gap depends on the order: in r²SCAN and on the same k-points, another state, with opposed spins and no net moment, has a gap that is 0.08 eV wider.", "The band gap is direct, at Γ. Both edges of the gap belong to the majority spin. The valence bands are as high at the zone-boundary point k = (0.5, 0, 0), to within 0.01 eV. r²SCAN puts europium's filled 4f states too high, so the real gap may be much wider than r²SCAN's. Here k is in the reciprocal axes of the conventional cell."]}, "run_times": {"relaxation_and_ground_state": ["The learned potential PET-OMat, first guess at the structure, which DFT may not use (28 atoms): 12 s on 4 vCPUs (AMD EPYC).", "r²SCAN single point, 23 runs (spin-polarised): from 7 s (28 atoms, 30 k-points) to 60 s (28 atoms, 120 k-points) on 16 vCPUs, summing to 9.4 min.", "r²SCAN relaxation (28 atoms, 60 k-points, spin-polarised, 8 steps): 1.7 min on 16 vCPUs (Intel Xeon).", "r²SCAN single point with band energies, 2 runs (28 atoms, 120 k-points, spin-polarised): 45 s (bands at 29 k-points) and 94 s (bands at 204 k-points) on 16 vCPUs (Intel Xeon).", "Together these used 3.6 vCPU-hours."]}}